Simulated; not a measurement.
{"formula": "Tl3SbS3", "space_group": "R3m", "property": "piezoelectric response", "method": {"name": "r²SCAN+rVV10, from the Berry phases and stresses of strained cells, the Born charges and the vibrations at Γ, at 0 K, with the response to a field in r²SCAN", "program": "dft", "known_error": "In our tests of r²SCAN on three crystals like wurtzite, d₃₃ was 2 to 20% from the measured one, and a soft crystal's coefficients, or those whose electrons' and atoms' parts largely cancel, can be much further off."}, "notes": ["The coefficients are the independent ones of one domain, in Voigt's notation, with x along a and y in the plane of a and b. e is for a held strain, and d for a free crystal. Both change sign in the inverted crystal.", "The values leave out spin–orbit coupling.", "The remaining notes are on the crystal's structure and ground state.", "The gap in r²SCAN+rVV10 is typically 20 to 30% too narrow, by our tests.", "With spin–orbit coupling a gap in r²SCAN+rVV10 is usually too narrow, so it needn't be nearer the real one than the gap without."], "structure": {"cell": {"a": 9.525, "c": 7.39}, "sites": [["Tl", "9b", 0.128, 0.872, 0], ["Sb", "3a", 0, 0, 0.5694], ["S", "9b", 0.13, 0.87, 0.411]], "relaxed_in": "r²SCAN+rVV10", "starting_structure": "a calculated one from the Materials Project"}, "values": {"largest_longitudinal_e_C_per_m2": 0.3, "largest_longitudinal_d_pC_per_N": 9.7, "largest_shear_d_pC_per_N": 18.5, "size_of_hydrostatic_d_pC_per_N": 8.4, "largest_longitudinal_g_mV_m_per_N": 51.9, "largest_thickness_coupling_k2_percent": 1.4, "largest_shear_thickness_coupling_k2_percent": 1.6, "largest_clamped_film_e31f_C_per_m2": 0.12, "largest_harvesting_figure_GPa": 0.07, "e_C_per_m2": {"e15": 0.18, "e22": -0.04, "e31": 0.17, "e33": 0.27}, "d_pC_per_N": {"d15": 18.2, "d22": -1.6, "d31": 0.8, "d33": 6.8}, "elastic_constants_GPa": {"C11": 41.2, "C12": 14.0, "C13": 18.8, "C33": 36.1, "C44": 9.8, "C14": -0.4}}, "ground_state": {"method": "r²SCAN+rVV10", "program": "dft", "energy_above_hull_meV_per_atom": 0, "magnetic_order": "none"}, "notes_on_the_results": {"notes": ["The longitudinal e is largest in size along (x, y, z) = (0.00, −0.61, 0.79), at +0.30 C/m². Of that, −0.05 comes from the electrons with the atoms held, and +0.35 from the atoms' shifts, to which the vibration at 86 cm⁻¹ (46% Tl, 40% Sb and 14% S, by kinetic energy) gives +0.45.", "A plate's most nearly longitudinal thickness vibration has a coupling k² of up to 1.4%, with the plate's normal along (x, y, z) = (0.00, −0.47, 0.88). Along it, the static permittivity with the cell held is 19.2, and the stiffness against stretching is 37 GPa. A shear thickness vibration's k² is up to 1.6%, with the normal along a. Its motion is along (x, y, z) = (0.00, 0.11, 0.99), with an e of 0.18 C/m² in size and a stiffness at zero field of 9.8 GPa. The static permittivity along that normal is 23.8.", "In a film that its substrate holds in the plane, the transverse coefficient e₃₁,f, which is the charge on its faces for a stretch in the plane, is up to 0.12 C/m² in size, with the film's normal along (x, y, z) = (0.60, 0.60, 0.54). With that normal, e₃₁,f is −0.12 C/m² for a stretch along (x, y, z) = (−0.26, −0.49, 0.83), against −0.05 for one across that. Of the −0.12, −0.50 comes from the electrons with the atoms held, and +0.38 from the atoms' shifts, to which the vibration at 289 cm⁻¹ (82% S and 18% Sb, by kinetic energy) gives +0.35. The harvesting figure e₃₁,f²/ε is up to 0.07 GPa, with the normal along (x, y, z) = (0.49, 0.66, 0.57), where the film's relative permittivity is 22.1.", "In size, the largest longitudinal d is 9.7 pC/N, along (x, y, z) = (0.00, −0.74, 0.67). The largest voltage coefficient g of a plate with electrodes on its faces, which is d over the free crystal's permittivity, both along its normal, is 51.9 mV m/N, along (x, y, z) = (0.00, −0.66, 0.75). The largest shear coefficient of any cut is 18.5 pC/N in size, with the field along a, and the shear in a plane that contains the field. The hydrostatic coefficient, which is the polarisation that an equal pressure on all sides gives, is 8.4 pC/N in size. The least principal strain coefficient for a field along the polar axis is too unsure to count as a result, since a small error in the forces would change it by more than a quarter. The smaller entries of d are as uncertain, though the largest is firm.", "Those oversensitive figures came out as follows: the least principal strain coefficient 0.8 pC/N."]}, "run_times": {"this_property": ["r²SCAN+rVV10 finite-difference Γ-point phonons with their ground state (7 atoms, 100 k-points): 27 s on 16 vCPUs (AMD EPYC).", "r²SCAN DFPT permittivity and Born charges with their ground state (7 atoms, 100 k-points, further k-points of its own for the field's response): 13 s on 16 vCPUs (AMD EPYC).", "r²SCAN+rVV10 single point with Berry-phase polarisation, 5 runs (7 atoms, 6×6×6 k-mesh): 15 to 25 s each on 4 vCPUs (AMD EPYC), summing to 1.9 min.", "Together these used 18 vCPU-minutes."]}}